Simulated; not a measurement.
{"formula": "Hf2Fe2Ge2C", "space_group": "C2/m", "property": "band gap", "method": {"name": "HSE06, without phonons or spin–orbit coupling", "program": "dft", "known_error": "In our tests HSE06 closed several narrow gaps, of up to 0.3 eV, and an optical one of 0.75 eV. A zero can also be false where the real crystal has a lower symmetry."}, "notes": ["The remaining notes are on the crystal's structure and ground state.", "r²SCAN puts the magnetic metals Cr, Fe and Co too low in energy beside many of their compounds, so one that has been made can seem unstable, most of all where that element is among its competing phases.", "r²SCAN can give a metal moments that are too large, or that the real one lacks, and can choose the wrong order."], "values": {"band_gap_eV": 0.0}, "structure": {"cell": {"a": 10.242, "b": 3.561, "c": 6.592, "beta": 122.92}, "sites": [["Hf", "4i", 0.4408, 0, 0.724], ["Fe", "4i", 0.2057, 0, 0.0826], ["Ge", "4i", 0.1437, 0, 0.6548], ["C", "2a", 0, 0, 0]], "relaxed_in": "r²SCAN", "starting_structure": "a calculated one from the Alexandria database"}, "ground_state": {"method": "r²SCAN", "program": "dft", "energy_above_hull_meV_per_atom": 129, "band_gap_eV": 0.0, "band_gap_with_spin_orbit_eV": 0.0, "magnetic_order": "antiferromagnetic"}, "notes_on_the_results": {"notes": ["The valence and conduction bands overlap, by at least 0.51 eV."]}, "run_times": {"this_property": ["HSE06 single point with band energies (14 atoms, 80 k-points, bands at 15 k-points, spin-polarised): 95 s on 16 vCPUs (AMD EPYC).", "HSE06 single point (14 atoms, 80 k-points, spin-polarised): 38 s on 16 vCPUs (AMD EPYC).", "Together these used 35 vCPU-minutes."]}}